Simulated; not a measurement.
{"formula": "Sr2YbSbO6", "space_group": "P2_1/c", "property": "surface energy and band edges", "of": {"face": "(0 0 1)", "terminations": ["O, with 2 Sr at 0.11 Å beneath it as cut", "2 O, with YbSb at 0.31 Å beneath it as cut"]}, "method": {"name": "r²SCAN on a slab", "program": "dft", "known_error": "Magnets with a gap are untested, and on ten faces of other crystals ionisation energies were on average 0.8 eV too low in r²SCAN and 0.4 eV off in HSE06, and up to 1.7 and 1.1 too low."}, "notes": ["The slab was started in the crystal's magnetic order, and no other was tried at the face.", "Its f electrons can settle in other orbitals than the crystal's, which isn't checked directly. In our tests that moved a metal's surface energy by about 0.1 J/m², and made an oxide's far too high.", "The band edges are the crystal's own, and leave out the face's states in the gap, which either side may hold.", "The moments are sizes, for each element's outermost atoms, however deep those lie. Each is within a sphere whose radius is about 0.4 of its atom's shortest bond, so a change in that bond at the face changes the value by that alone.", "The cut breaks 17.8 Sr–O (2.55 to 2.91 Å), 3.0 Sb–O (1.99 Å) and 3.0 Yb–O (2.20 Å) bonds per nm², for the two new faces together.", "The slab's two sides differ, so its energy and stress are their means, and any pair of numbers is in the order of the terminations.", "The slab's atoms weren't shaken in DFT, so any distortion that orders the orbitals at the face may have been missed. In our tests with a U on six faces whose ions have a choice of orbitals, shaking lowered two surface energies, by 12 and 23%.", "The slab is bare and stoichiometric. A learned potential (PET-OMat) chose its cut and starting positions, from which r²SCAN relaxed it, with its middle held. A reconstruction may have been missed.", "The remaining notes are on the crystal's structure and ground state.", "r²SCAN binds trivalent Yb too weakly, by about 0.6 eV for each Yb atom beyond its usual error, and divalent YbCl₂ by 0.4, in our tests against measurement. It also puts Yb's filled 4f levels too high, which narrows the gap of a compound of divalent Yb or closes it.", "Beside the open 4f shell of trivalent Ce, Eu or Yb, the gap in r²SCAN usually opens at the 4f levels, and was 4 to 8 times too narrow in our tests on five oxides.", "With spin–orbit coupling a gap in r²SCAN is usually too narrow, so it needn't be nearer the real one than the gap without.", "r²SCAN can choose the wrong magnetic order, or give one to a crystal that really has none."], "caution": "The crystal's structure or ground state is in some doubt; see the notes after the results.", "structure": {"cell": {"a": 5.793, "b": 5.814, "c": 10.016, "beta": 125.12}, "sites": [["Sr", "4e", 0.2572, 0.0294, 0.7505], ["Yb", "2a", 0, 0, 0], ["Sb", "2d", 0.5, 0, 0.5], ["O", "4e", 0.1911, 0.0179, 0.2631], ["O", "4e", 0.2668, 0.7055, 0.0365], ["O", "4e", 0.3372, 0.2285, 0.0396]], "relaxed_in": "r²SCAN", "starting_structure": "a calculated one from the Materials Project", "slab": {"atoms": 60, "thickness_A": 24.6, "surface_cell": {"a": 5.79, "b": 5.81, "gamma": 90.0}}}, "values": {"mean_surface_energy_J_per_m2": 1.25, "ionisation_energy_eV": [3.75, 5.35], "electron_affinity_eV": [2.84, 4.44], "empty_surface_states_below_conduction_bottom_eV": 0.37, "mean_tensile_surface_stress_averaged_over_directions_N_per_m": 1.2, "outer_atoms_move_out_from_slab_middle_A": [{"O": -0.04}, {"O": -0.1}], "moment_within_spheres_of_topmost_atoms_μB": [{"Yb": 0.93}, {"Yb": 0.9}], "their_moment_within_spheres_in_the_crystal_μB": [{"Yb": 0.94}, {"Yb": 0.94}]}, "ground_state": {"method": "r²SCAN", "program": "dft", "energy_above_hull_meV_per_atom": 0, "magnetic_order": "ferromagnetic", "kind_of_order_is_decided_in_this_method": false}, "notes_on_the_results": {"notes": ["A calculation of the band edges in HSE06 failed.", "The values leave out spin–orbit coupling, which takes the crystal's gap from 0.91 to 0.75 eV, and can move both band edges.", "The remaining notes are on the crystal's structure and ground state.", "Learned potentials relaxed some other structures of this formula and put them higher, and DFT didn't calculate them, so one may still be lower.", "The magnetic order is undecided, since the lowest states are too close to rank with confidence."]}, "run_times": {"this_property": ["The learned potential PET-OMat, first guess at the structure, which DFT may not use (20 atoms): 9 s on 4 vCPUs (Intel Xeon).", "The learned potential PET-OMat, screening and relaxations of candidate slabs, 3 runs (at most 96 atoms): from 2.4 min (1 face) to 7.8 min (14 faces) on 16 vCPUs (AMD EPYC), summing to 13 min.", "r²SCAN single point, 13 runs (spin-polarised): from 19 s (20 atoms, 120 k-points) to 7.6 min (40 atoms, 100 k-points, cell with vacuum) on 16 vCPUs (AMD EPYC), summing to 26 min.", "r²SCAN single point (60 atoms, 100 k-points, spin-polarised, cell with vacuum): 7.2 min on 32 vCPUs (AMD EPYC).", "r²SCAN relaxation in a fixed cell, 7 runs (spin-polarised, cell with vacuum): from 79 s (40 atoms, 12 k-points, 5 steps) to 8.4 min (60 atoms, 49 k-points, 6 steps) on 16 vCPUs (AMD EPYC), summing to 23 min.", "r²SCAN single point with band energies (60 atoms, 100 k-points, bands at 38 k-points, spin-polarised, cell with vacuum): 10 min on 32 vCPUs (AMD EPYC).", "r²SCAN single point with band energies (20 atoms, 24 k-points, bands at 1 k-point, spin-polarised): 40 s on 4 vCPUs (AMD EPYC).", "r²SCAN single point with band energies, 3 runs (spin-polarised): from 20 s (20 atoms, 64 k-points, bands at 1 k-point) to 6.6 min (60 atoms, 20 k-points, bands at 29 k-points, cell with vacuum) on 16 vCPUs (AMD EPYC), summing to 11 min.", "HSE06 single point with band energies (20 atoms, 24 k-points, bands at 3 k-points, spin-polarised): 12 min on 16 vCPUs (AMD EPYC).", "HSE06 single point, with its SCF unconverged, 5 runs (40 atoms, spin-polarised, cell with vacuum): from 5.2 min (6 k-points) to 16 min (16 k-points) on 16 vCPUs (AMD EPYC), summing to 47 min.", "HSE06 single point, unfinished (40 atoms, 6 k-points, spin-polarised, cell with vacuum): 5.0 h on 16 vCPUs (AMD EPYC).", "Together these used 124 vCPU-hours.", "These runs were for 3 cuts of its faces together."]}}